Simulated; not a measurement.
{"formula": "Hf2MnZn", "space_group": "P4/mmm", "property": "magnetic ground state among collinear orders", "method": {"name": "r²SCAN", "program": "dft", "known_error": "On metals of V to Ni other than oxides and halides in our tests, it told rightly whether a magnet has a net moment or is an antiferromagnet in 82 of 96, made strong magnets' net moments 14% too large on average, and gave moments to 13 of 22 that have no magnetic order. Its competing phases and elements may have used any of our builds. Put on one zero, their energies agreed within 0.13 meV per atom in nine of ten, but about one magnetic run in fifty ended in another state."}, "notes": ["The values leave out spin–orbit coupling."], "caution": "Some of these results are doubtful; see the notes after them.", "values": {"magnetic_order": "none", "kind_of_order_is_decided_in_this_method": true, "net_moment_μB_per_formula_unit": 0.0}, "structure": {"cell": {"a": 3.211, "c": 6.497}, "sites": [["Hf", "2g", 0, 0, 0.2318], ["Mn", "1c", 0.5, 0.5, 0], ["Zn", "1d", 0.5, 0.5, 0.5]], "relaxed_in": "r²SCAN", "starting_structure": "a calculated one from the Open Quantum Materials Database"}, "ground_state": {"method": "r²SCAN", "program": "dft", "energy_above_hull_meV_per_atom": 50}, "notes_on_the_results": {"notes": ["Learned potentials relaxed some other structures of this formula and put them higher, and DFT didn't calculate them, so one may still be lower.", "This is the lowest state found from 12 collinear starts. With the two compared states relaxed and with the full k-points, this state lies 67 meV per Mn below parallel spins."]}}